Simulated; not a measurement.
{"series": "Exchange of NEt2 in M(NEt2)4 with H2O, in the gas", "what_changes": "the central atom, M", "about": "These values are gathered from the members' own records, and the series may have further members that aren't given here. A pair of members is compared in the methods that have both. The methods disagree on it if two put it in opposite orders, each by more than any stated margin, and it's otherwise too close to tell if one is within that margin. Signs are counted likewise. A percentage is null where the mean size is within the margin. Agreement between methods doesn't show that they're right.", "quantities": [{"quantity": "the reaction's enthalpy at 298 K, in kJ/mol", "methods_and_checks": ["Single points, in Gaussian bases, on PBE0-D3(BJ) structures, with shared vibrational and spin–orbit terms. CCSD(T) is in a triple-zeta basis, with MP2's correction to quadruple zeta. A member may never have been made. The check that follows covers only the members that are marked as within it. On 30 measured exchange enthalpies (nearly all the mean, per ligand, of replacing all of a centre's halides, methyls or hydrides with HF or water), ωB97M-V is off by a mean of 5 kJ/mol (11%), and passes the marks that were set beforehand."], "members": [{"member": "Ti(NEt2)4", "ωB97M-V": -64.1, "PBE0-D3(BJ)": -60.9, "r²SCAN-D4": -69.6, "ωB97M(2)": -62.4}, {"member": "Zr(NEt2)4", "ωB97M-V": -67.3, "PBE0-D3(BJ)": -59.6, "r²SCAN-D4": -67.8, "ωB97M(2)": -64.5}, {"member": "Hf(NEt2)4", "ωB97M-V": -66.9, "PBE0-D3(BJ)": -61.4, "r²SCAN-D4": -70.8, "ωB97M(2)": -62.5}, {"member": "V(NEt2)4", "ωB97M-V": -34.4, "PBE0-D3(BJ)": -31.9, "r²SCAN-D4": -38.5, "ωB97M(2)": -29.6}, {"member": "Si(NEt2)4", "ωB97M-V": -39.6, "PBE0-D3(BJ)": -45.7, "r²SCAN-D4": -50.5, "ωB97M(2)": -42.6}, {"member": "Ge(NEt2)4", "ωB97M-V": -24.0, "PBE0-D3(BJ)": -26.8, "r²SCAN-D4": -34.5, "ωB97M(2)": -27.1}, {"member": "Sn(NEt2)4", "ωB97M-V": -31.6, "PBE0-D3(BJ)": -32.1, "r²SCAN-D4": -42.3, "ωB97M(2)": -34.4}], "agreement": {"margin": 4.0, "all methods": {"on_each_member's_sign": {"agree": 7, "disagree": 0}, "on_each_pair's_order": {"agree": 16, "disagree": 0, "too_close_to_tell": 5}}, "PBE0-D3(BJ) against ωB97M-V": {"on_each_member's_sign": {"agree": 7, "disagree": 0}, "on_each_pair's_order": {"agree": 17, "disagree": 0, "too_close_to_tell": 4}, "mean_difference": 1.36, "mean_absolute_difference_as_percent_of_the_mean_size": 8.6, "mean_absolute_difference_in_changes_between_members_as_percent_of_their_mean_size": 26.8}, "r²SCAN-D4 against ωB97M-V": {"on_each_member's_sign": {"agree": 7, "disagree": 0}, "on_each_pair's_order": {"agree": 16, "disagree": 0, "too_close_to_tell": 5}, "mean_difference": -6.59, "mean_absolute_difference_as_percent_of_the_mean_size": 14.1, "mean_absolute_difference_in_changes_between_members_as_percent_of_their_mean_size": 22.2}, "ωB97M(2) against ωB97M-V": {"on_each_member's_sign": {"agree": 7, "disagree": 0}, "on_each_pair's_order": {"agree": 16, "disagree": 0, "too_close_to_tell": 5}, "mean_difference": 0.686, "mean_absolute_difference_as_percent_of_the_mean_size": 6.9, "mean_absolute_difference_in_changes_between_members_as_percent_of_their_mean_size": 19.2}}}, {"quantity": "the saddle point's enthalpy over the separate reactants at 298 K, in kJ/mol", "methods_and_checks": ["Single points, in Gaussian bases, on PBE0-D3(BJ) structures, with shared vibrational and spin–orbit terms. CCSD(T) is in a triple-zeta basis, with MP2's correction to quadruple zeta. A member may never have been made. The check that follows covers only the members that are marked as within it. A check on 9 measured activation energies (of β-hydride elimination from alkyls of B, Al and Ga, and of the decay of SiH4, Si2H6 and GeH4) missed its marks, as only 5 gave a saddle in PBE0. With ωB97M-V added for such saddles, 9 of the same cases give one, and ωB97M-V is off by a mean of 10 kJ/mol (6.3%), and most on Si2H6, whose saddle lies under its products. Its changes between like molecules are 83% off, and too few are clear for a verdict. Any complex of the two reactants isn't calculated here. Where a Lewis acid meets a base such as NH3 or H2O, the barrier from their complex can be higher by 100 kJ/mol or more."], "members": [{"member": "Ti(NEt2)4", "ωB97M-V": 1.3, "PBE0-D3(BJ)": 0.2, "r²SCAN-D4": -7.6, "ωB97M(2)": -1.1}, {"member": "Zr(NEt2)4", "note": "The saddle lies below the separate reactants, which first bind to each other.", "ωB97M-V": -23.0, "PBE0-D3(BJ)": -21.7, "r²SCAN-D4": -27.0, "ωB97M(2)": -20.2}, {"member": "Hf(NEt2)4", "note": "The saddle lies below the separate reactants, which first bind to each other.", "ωB97M-V": -26.1, "PBE0-D3(BJ)": -26.5, "r²SCAN-D4": -32.3, "ωB97M(2)": -23.8}, {"member": "V(NEt2)4", "ωB97M-V": 27.2, "PBE0-D3(BJ)": 27.6, "r²SCAN-D4": 17.2, "ωB97M(2)": 21.6}, {"member": "Si(NEt2)4", "ωB97M-V": 115.2, "PBE0-D3(BJ)": 111.2, "r²SCAN-D4": 105.2, "ωB97M(2)": 115.5}, {"member": "Ge(NEt2)4", "ωB97M-V": 75.8, "PBE0-D3(BJ)": 74.9, "r²SCAN-D4": 62.1, "ωB97M(2)": 76.3}, {"member": "Sn(NEt2)4", "ωB97M-V": 4.4, "PBE0-D3(BJ)": -1.3, "r²SCAN-D4": -13.2, "ωB97M(2)": 5.1}], "agreement": {"margin": 4.0, "all methods": {"on_each_member's_sign": {"agree": 5, "disagree": 1, "too_close_to_tell": 1}, "on_each_pair's_order": {"agree": 19, "disagree": 1, "too_close_to_tell": 1}}, "PBE0-D3(BJ) against ωB97M-V": {"on_each_member's_sign": {"agree": 5, "disagree": 0, "too_close_to_tell": 2}, "on_each_pair's_order": {"agree": 19, "disagree": 0, "too_close_to_tell": 2}, "mean_difference": -1.49, "mean_absolute_difference_as_percent_of_the_mean_size": 5.1, "mean_absolute_difference_in_changes_between_members_as_percent_of_their_mean_size": 4.7}, "r²SCAN-D4 against ωB97M-V": {"on_each_member's_sign": {"agree": 5, "disagree": 1, "too_close_to_tell": 1}, "on_each_pair's_order": {"agree": 19, "disagree": 0, "too_close_to_tell": 2}, "mean_difference": -10.1, "mean_absolute_difference_as_percent_of_the_mean_size": 25.8, "mean_absolute_difference_in_changes_between_members_as_percent_of_their_mean_size": 8.8}, "ωB97M(2) against ωB97M-V": {"on_each_member's_sign": {"agree": 6, "disagree": 0, "too_close_to_tell": 1}, "on_each_pair's_order": {"agree": 19, "disagree": 0, "too_close_to_tell": 2}, "mean_difference": -0.2, "mean_absolute_difference_as_percent_of_the_mean_size": 5.3, "mean_absolute_difference_in_changes_between_members_as_percent_of_their_mean_size": 5.4}}}]}